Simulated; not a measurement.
{"formula": "Sr4Ir", "space_group": "Cmce", "property": "relaxed structure and formation energy", "method": {"name": "r²SCAN+rVV10", "program": "our DFT code", "known_error": "On layered crystals in our tests, it missed measured formation enthalpies by 0.08 eV per atom and volumes by 1.9% on average. Its competing phases and elements may have used one too. Put on one zero, their energies agreed within 0.13 meV per atom in nine of ten, but about one magnetic run in fifty ended in another state."}, "notes": ["A learned potential took the relaxation's first steps, and DFT finished it. No distortion of lower symmetry was looked for, except any that an order of spins or orbitals brings, so the crystal may be unstable against one.", "The values with spin–orbit coupling rest on a further run, with no atom moved and the spins started along c. All the others leave it out. In our tests on six compounds, our DFT code and VASP differed by 0.01 eV per atom on average in the coupling's effect on the formation energy.", "The hull is built from a list of measured and predicted phases of these elements, in the same method. Most of those were relaxed by a learned potential and then loosely by DFT, which in a few left the potential's cell as it was.", "In our tests the cohesive energies of 22 transition metals missed by 0.4 eV per atom on average, and a compound carries its elements' errors in proportion.", "The states at the Fermi level are averaged over about 0.1 eV.", "A label such as Sr1 counts that element's sites, in the structure's order."], "caution": "Some of these results are doubtful; see the notes after them.", "structure": {"cell": {"a": 8.424, "b": 14.85, "c": 7.039}, "sites": [["Sr", "8e", 0.25, 0.0759, 0.25], ["Sr", "8f", 0, 0.1619, 0.7788], ["Ir", "4a", 0, 0, 0]], "relaxed_in": "r²SCAN+rVV10", "before_relaxation": {"source": "a calculated one from the Alexandria database", "space_group": "Cmce", "cell": {"a": 8.451, "b": 14.871, "c": 7.049}, "sites": [["Sr", "8e", 0.25, 0.0783, 0.25], ["Sr", "8f", 0, 0.161, 0.7713], ["Ir", "4a", 0, 0, 0]]}}, "values": {"formation_energy_eV_per_atom": -0.123, "energy_above_hull_meV_per_atom": 32, "cohesive_energy_eV_per_atom": 3.2, "band_gap_eV": 0.0, "states_at_fermi_level_per_eV_per_atom": 0.56, "unenhanced_sommerfeld_coefficient_mJ_per_K2_per_mol_of_atoms": 1.31, "density_g_per_cm3": 4.09, "volume_Å3_per_atom": 44.03, "magnetic_order": "ferromagnetic", "kind_of_order_is_decided_in_this_method": false, "net_moment_μB_per_formula_unit": 0.17, "formation_energy_with_spin_orbit_eV_per_atom": -0.096, "band_gap_with_spin_orbit_eV": 0.0, "dimensions_of_bonding": 2, "is_polar": false, "nearest_neighbours_Å": {"Sr–Ir": 2.86}, "neighbours": {"Sr1": "2 Ir at 2.97 Å (135° apart)", "Sr2": "1 Ir at 2.86 Å", "Ir": "6 Sr (2 at 2.86 and 4 at 2.97 Å) [octahedron]"}, "lowest_mixture_of_other_formulas": [{"formula": "Sr6Ir", "space_group": "Pnma", "share_of_atoms": 0.84, "formation_energy_eV_per_atom": -0.128, "structure_is_from": "Alexandria"}, {"formula": "SrIr", "space_group": "P6_3/mmc", "share_of_atoms": 0.16, "formation_energy_eV_per_atom": -0.297, "structure_is_by_analogy": true}], "energy_above_that_mixture_meV_per_atom": 32}, "notes_on_the_results": {"notes": ["The strongest bonds, judged by their lengths, form layers, and the shortest contact between those is Sr–Sr at 4.39 Å.", "The formation energy is relative to fcc Sr (ferromagnetic in r²SCAN+rVV10, unlike the real metal; the moments lower it by about 8 meV per atom) and fcc Ir.", "Another structure of this formula, one built by analogy with a form of Eu₄Ir, in space group I4_1/amd, lies 21 meV per atom below the crystal. That structure has a formation energy of −0.144 eV per atom and 40.4 Å³ per atom, and is listed with 10 atoms in its primitive cell. On its own mesh of k-points, that structure's gap is zero in r²SCAN+rVV10.", "The magnetic order is undecided, since no order with opposed spins was tried. DFT often gives a metal weak moments that the real one lacks, so this one's may not be real.", "Its states at the Fermi level have no value with spin–orbit coupling, since the ground state and the further runs with it and without it don't all have the same net moment, which may or may not be the coupling's doing.", "A first run with spin–orbit coupling lost most or all of the spin moments, or their order. So the values with the coupling are from a repeat by direct minimisation, which ended with a free energy 0.7 meV per atom lower. On the same coarse k-mesh, a run without the coupling has 149% of the ground state's net moment, so these runs can't show what the coupling does to the ground state's own moments. The first runs, with the coupling and without it, were on our DFT code, and the repeats on 0.2.0.", "The Sr–Sr contact of 4.39 Å isn't counted as a bond, but is at most 5% longer than the bonds in Sr metal, so the crystal's bonding may well be three-dimensional after all."]}, "run_times": {"relaxation_and_ground_state": ["The learned potential PET-MAD, first guess at the structure, which DFT may not use (10 atoms): 16 s on 4 vCPUs (AMD EPYC).", "Our DFT code, r²SCAN+rVV10 single point, 2 runs (10 atoms): 16 s (90 k-points, light settings) and 57 s (24 k-points, spin-polarised) on 4 vCPUs (AMD EPYC).", "Our DFT code, r²SCAN+rVV10 single point, 2 runs (10 atoms, 90 k-points, spin-polarised, light settings): 14 to 21 s each on 16 vCPUs (AMD EPYC).", "Our DFT code, r²SCAN+rVV10 relaxation, 3 runs (10 atoms): from 18 s (192 k-points, 3 steps) to 57 s (192 k-points, spin-polarised, 2 steps) on 16 vCPUs (AMD EPYC), summing to 2.1 min.", "Our DFT code, r²SCAN+rVV10 single point with band energies (10 atoms, 192 k-points, bands at 114 k-points, spin-polarised): 66 s on 16 vCPUs (AMD EPYC).", "Our DFT code, r²SCAN+rVV10 single point with density of states (10 atoms, 48 k-points, 384-point k-mesh for the density of states, spin-polarised): 29 s on 16 vCPUs (AMD EPYC).", "Our DFT code, r²SCAN+rVV10+SOC single point with density of states, 3 runs (10 atoms, 48 k-points, 384-point k-mesh for the density of states): 4.8 to 10 min each on 16 vCPUs, summing to 22 min.", "Together these used 7.2 vCPU-hours."]}}